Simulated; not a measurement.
{"formula": "MgP3O9", "space_group": "Cc", "property": "effective masses", "method": {"name": "r²SCAN without spin–orbit coupling or phonons, as the bare bands' conductivity masses, averaged over each edge's carriers at 300 K", "program": "The DFT code and BoltzTraP2 26.3.1"}, "notes": ["A carrier's mass is the harmonic mean over directions.", "The distance to the next band is the least at one k-point, among the states within 0.1 eV of the edge.", "A density-of-states mass is that of one band with both spins which would hold as many carriers.", "The moments are held in their order, which a real crystal may have lost at 300 K. Another order, even of nearly the same energy, can halve or double a heavy mass.", "Coordinates of k are in the reciprocal axes of the conventional cell.", "The remaining notes are on the crystal's structure and ground state.", "r²SCAN can choose the wrong magnetic order, or give one to a crystal that really has none."], "caution": "Some of these results are doubtful; see the notes after them.", "structure": {"cell": {"a": 13.363, "b": 6.677, "c": 9.548, "beta": 129.13}, "sites": [["Mg", "4a", 0, 0.2237, 0], ["P", "4a", 0.138, 0.4147, 0.8259], ["P", "4a", 0.2653, 0.0817, 0.7783], ["P", "4a", 0.3607, 0.4034, 0.6723], ["O", "4a", 0.0462, 0.3297, 0.8459], ["O", "4a", 0.0825, 0.4941, 0.1444], ["O", "4a", 0.1456, 0.0146, 0.1213], ["O", "4a", 0.2257, 0.4183, 0.4703], ["O", "4a", 0.2426, 0.2501, 0.8723], ["O", "4a", 0.3408, 0.1855, 0.7232], ["O", "4a", 0.3558, 0.0696, 0.424], ["O", "4a", 0.3629, 0.4448, 0.2875], ["O", "4a", 0.4684, 0.3861, 0.6674]], "relaxed_in": "r²SCAN", "starting_structure": "a calculated one from the Alexandria database"}, "values": {"electron_mass_mₑ": 16, "electron_masses_by_direction_mₑ": {"at 4° from the normal to the bc plane": 9.7, "along b": 21, "at 4° from c": 27}, "electron_density_of_states_mass_mₑ": 8.1, "effective_density_of_conduction_states_at_300_K_per_cm3": 5.8e+20, "conduction_bottom_at": "zone-boundary point k = (1, 0, 0)", "distance_to_the_next_conduction_band_of_its_spin_eV": 0.0, "distance_to_the_conduction_bottom_of_the_other_spin_eV": "over 5", "hole_mass_mₑ": 27, "hole_masses_by_direction_mₑ": {"at 13° from a": 17, "at 13° from the normal to the ab plane": 34, "along b": 44}, "hole_density_of_states_mass_mₑ": 13, "effective_density_of_valence_states_at_300_K_per_cm3": 1.2e+21, "valence_top_at": "near k = (0.06, 0, −0.41)", "distance_to_the_next_valence_band_of_its_spin_eV": 0.0, "distance_to_the_valence_top_of_the_other_spin_eV": 0.11}, "ground_state": {"method": "r²SCAN", "program": "dft", "energy_above_hull_meV_per_atom": 100, "magnetic_order": "ferromagnetic", "kind_of_order_is_decided_in_this_method": false}, "notes_on_the_results": {"notes": ["Electrons, whose edge lies at the zone-boundary point k = (1, 0, 0): 9.72 mₑ at 4° from the normal to the bc plane, 20.8 along b and 26.9 at 4° from c, with a harmonic mean of 15.9. Their density-of-states mass, that of one band with both spins which would hold as many carriers as all their valleys do, is 8.13 mₑ. At the edge's own wavevector, the next band of its spin lies 0.20 eV higher. Among the states within 0.1 eV of the edge, that vertical distance falls to zero. The other spin's edge lies about 6.12 eV higher.", "The gap of these bands, 0.50 eV, is well under HSE06's, 1.26, so their edges may be other states than the real ones, or have other shapes.", "The remaining notes are on the crystal's structure and ground state.", "The magnetic order is undecided, since the lowest states are too close to rank with confidence.", "The gap depends on the order: in r²SCAN and on the same k-points, another state, with opposed spins and no net moment, has a gap that is 0.05 eV wider.", "Where a spin is spread over several atoms, as here, the gap in r²SCAN was typically about half of HSE06's in our tests."], "on_the_method": {"known_error": "We have no test on magnets or on bands as narrow as its electrons' and holes', whose masses depend strongly on the functional, and whose real carriers often hop as small polarons."}}, "run_times": {"this_property": ["r²SCAN single point with band energies, 6 runs (26 atoms, 360 k-points, spin-polarised): from 52 s (bands at 1 k-point) to 2.6 min (bands at 320 k-points) on 16 vCPUs (AMD EPYC), summing to 10 min.", "BoltzTraP2, band interpolation and Boltzmann transport (26 atoms, 13 bands, 258 irreducible k-points): 7 s on 4 vCPUs (AMD EPYC).", "Together these used 2.7 vCPU-hours."]}}